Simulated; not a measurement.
{"formula": "MgCd3O4", "space_group": "P-43m", "property": "Seebeck coefficient against doping and temperature", "of": {"carriers": "electrons"}, "method": {"name": "Boltzmann equation at a constant relaxation time, on HSE06's bands with spin–orbit coupling, as our own script fitted them to its levels and r²SCAN's", "program": "The DFT code and BoltzTraP2 26.3.1", "known_error": "In our tests on 16 doped crystals with gaps under 1 eV in r²SCAN, it missed 66 measured coefficients by 20 μV/K in the median, and nine in ten by under 70."}, "notes": ["BoltzTraP2 interpolated the bands from 127 k-points that symmetry leaves distinct, and misses further points near the edges by about 1 meV.", "Each mass is that of one parabolic band with as many electrons and the same conductivity or Seebeck coefficient.", "While one sign of carrier conducts, the coefficient depends on how the relaxation time changes with energy, and not on its length. The second set of values has scattering in proportion to the density of states, which in doped crystals missed measurements by more, nearly always falling short, and sometimes had the wrong sign.", "The highest power factor is sought among the dopings of 10¹⁷ to 10²¹ per cm³ that give the coefficient the carriers' own sign, and leave the Fermi level within 0.5 eV of the gap.", "Doping only moves the Fermi level in the static crystal's bands, which is crude at 10²¹ per cm³. Phonon drag and polarons are left out, and whether the crystal can be so doped or so heated isn't calculated.", "The remaining notes are on the crystal's structure and ground state.", "The gap of an oxide of Zn, Cd, In or tetravalent Sn in r²SCAN is often half the real one."], "caution": "Some of these results are doubtful; see the notes after them.", "values": {"net_doping_per_cm3": [1e+18, 1e+19, 1e+20, 1e+21], "seebeck_coefficient_microvolt_per_K": {"300 K": [-312, -135, -37, null], "600 K": [-403, -213, -72, null], "900 K": [-458, -265, -104, null]}, "seebeck_coefficient_with_scattering_by_density_of_states_microvolt_per_K": {"300 K": [-262, -97, -18, null], "600 K": [-351, -165, -39, null], "900 K": [-403, -212, -61, null]}, "conductivity_over_relaxation_time_1e18_per_ohm_m_s": {"300 K": [0.11, 1.1, 9.4, null], "600 K": [0.11, 1.0, 9.2, null], "900 K": [0.1, 1.0, 9.0, null]}, "fermi_level_above_the_conduction_band_bottom_eV": {"300 K": [-0.03, 0.06, 0.29, null], "600 K": [-0.11, 0.03, 0.28, null], "900 K": [-0.22, -0.03, 0.27, null]}, "conductivity_mass_in_electron_masses": {"300 K": [0.25, 0.26, 0.3, null], "600 K": [0.26, 0.27, 0.31, null], "900 K": [0.28, 0.28, 0.31, null]}, "seebeck_mass_in_electron_masses": {"300 K": [0.24, 0.25, 0.26, null], "600 K": [0.25, 0.25, 0.27, null], "900 K": [0.25, 0.26, 0.27, null]}, "highest_power_factor_over_relaxation_time_1e10_W_per_m_K2_s": {"300 K": 2.0, "600 K": 5.5, "900 K": 10}, "doping_at_that_power_factor_per_cm3": {"300 K": 1e+19, "600 K": 3e+19, "900 K": 6e+19}, "seebeck_coefficient_at_that_power_factor_microvolt_per_K": {"300 K": -135, "600 K": -134, "900 K": -132}, "gap_of_these_bands_eV": 1.83}, "structure": {"cell": {"a": 4.938}, "sites": [["Mg", "1a", 0, 0, 0], ["Cd", "3c", 0, 0.5, 0.5], ["O", "4e", 0.2315, 0.2315, 0.2315]], "relaxed_in": "r²SCAN", "starting_structure": "a calculated one from the Alexandria database"}, "ground_state": {"method": "r²SCAN", "program": "dft", "energy_above_hull_meV_per_atom": 110, "magnetic_order": "none"}, "notes_on_the_results": {"notes": ["The bands are r²SCAN's, corrected by a fit to HSE06's own levels at 47 k-points. Near the edges the fit misses a point that is left out of it by about 2 meV, on average.", "The bands have a gap of 1.83 eV, against a gap of 0.86 eV in r²SCAN with spin–orbit coupling.", "Within 0.3 eV of their bottom, the conduction bands have minima at Γ (one valley).", "A null Seebeck coefficient at one doping is where the Fermi level would lie over 0.5 eV beyond the gap, which wasn't calculated.", "The remaining notes are on the crystal's structure and ground state.", "Another structure of this formula, one built by analogy with a form of CaCd₃O₄, in space group Cmmm, lies 49 meV per atom below the crystal."]}, "run_times": {"this_property": ["r²SCAN+SOC single point with band energies, 2 runs (8 atoms, 256 k-points): 9 s (bands at 28 k-points) and 16 s (bands at 116 k-points) on 16 vCPUs (AMD EPYC).", "r²SCAN+SOC single point with band energies, 3 runs (8 atoms, 256 k-points): from 18 s (bands at 3 k-points) to 20 s (bands at 6 k-points) on 4 vCPUs (AMD EPYC), summing to 58 s.", "Gaussian-process model of a hybrid's correction to the bands, 3 runs: 1 to 2 s each on 4 vCPUs (AMD EPYC), summing to 5 s.", "HSE06+SOC single point with band energies, 2 runs (8 atoms, 32 k-points, light settings): 52 s (bands at 18 k-points) and 60 s (bands at 23 k-points) on 16 vCPUs (AMD EPYC).", "BoltzTraP2, band interpolation and Boltzmann transport (8 atoms, 18 bands, 127 irreducible k-points): 8 s on 4 vCPUs (AMD EPYC).", "BoltzTraP2, band interpolation and search for valleys (8 atoms, 18 bands, 127 irreducible k-points): 3 s on 4 vCPUs (AMD EPYC).", "Together these used 41 vCPU-minutes."]}}